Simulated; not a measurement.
{"formula": "CaRu4Sn6", "space_group": "I-42m", "property": "Bader charges", "method": {"name": "r²SCAN, with Bader's analysis of the density", "program": "our DFT code", "known_error": "In our tests on over 100 crystals, our DFT code's and VASP's mean charges of an element differed by 0.01 e in the median, and by about 0.3 e at most, in perchlorates, where our DFT code's match a calculation with all the electrons."}, "notes": ["A Bader charge is not an oxidation state: in a salt it's usually smaller, and in an alloy it also counts how the atoms share the space.", "Our own script averages the atoms' charges, and gives any maximum of the density on a bond between two like atoms of a non-metal or metalloid to those atoms.", "Electrons between the atoms, as in an electride, count as an atom's unless the density has a maximum there.", "The values leave out spin–orbit coupling."], "values": {"mean_charges_e": {"Ca": 1.42, "Ru": -0.78, "Sn": 0.28}, "mean_basin_volumes_Å3": {"Ca": 14.5, "Ru": 20.1, "Sn": 23.1}}, "structure": {"cell": {"a": 6.886, "c": 9.845}, "sites": [["Ca", "2a", 0, 0, 0], ["Ru", "8i", 0.1665, 0.1665, 0.4189], ["Sn", "4c", 0, 0.5, 0], ["Sn", "8i", 0.1788, 0.1788, 0.7076]], "relaxed_in": "r²SCAN", "starting_structure": "a calculated one from the Open Quantum Materials Database"}, "ground_state": {"method": "r²SCAN", "program": "our DFT code", "energy_above_hull_meV_per_atom": 0, "magnetic_order": "none"}, "run_times": {"this_property": ["Our DFT code, r²SCAN single point with Bader charges (11 atoms, 7×7×7 k-mesh): 41 s on 4 vCPUs (AMD EPYC)."]}}